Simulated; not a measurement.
{"formula": "GaP", "crystal": "GaP", "space_group": "F-43m", "property": "how much a point defect lowers the lattice thermal conductivity", "of": {"defect": "Ru on Ga's site", "site": "4a (0, 0, 0)", "charge": 1, "unpaired_electrons": 0, "guest's_distance_from_that_site_in_r²SCAN_Å": 0.0, "masses_amu": {"Ru": 101.1, "Ga": 69.7}, "1e20_per_cm3_as_percent_of_the_atoms": 0.2}, "series": ["Defects on Ga's site in GaP, at a charge of +1, as scatterers of heat", "Ru on Ga's site in GaP, at each charge, as a scatterer of heat", "Ru on Ga's site in different crystals, at a charge of +1, as a scatterer of heat"], "method": {"programs": "VASP 6.6.1 for the forces, phono3py 4.13 for three-phonon scattering and the Boltzmann equation, FourPhonon 1.3 for four-phonon scattering, and our own scripts for the sum over the three lowest branches, isotope scattering (by Tamura's formula), relaxations, force constants and T-matrix", "steps": ["The defect's spin and starting structure were taken from a separate search of ours in VASP, among several structures. By that search's energies in r²SCAN, set against HSE06's band edges, this is its stable charge for Fermi levels from 0 to 0.81 eV above the valence-band top, in a gap of 2.26 eV.", "It was relaxed in r²SCAN in supercells of 64 and 216 sites, and from r²SCAN's structure in HSE06 and in PBEsol in 64, each at that method's own lattice constants, in a uniform background charge. Since one k-point can distort a defect in the small supercell, r²SCAN relaxed it there with 4 symmetric ones, and the force that one alone then leaves was taken out of the other two methods' relaxations. Its distances and stretching constants are given for the large supercell in r²SCAN, and for the small one in the other two.", "In each of those, force constants were calculated for the guest and its first neighbours, and for any far-moved or spin-bearing atoms and their neighbours, by moves of ±0.02 Å, with symmetry used for equivalent atoms. In r²SCAN's small supercell that was done for the nearest 17 atoms, out to about the second neighbours, and every method takes the outer ones' part from there. HSE06 and PBEsol take the change from the small supercell to the large one from r²SCAN. Further out, to about 11 Å, the change in the force constants comes from the defect's strain and the pure crystal's third-order constants.", "Each phonon's rate of scattering is the T-matrix's, which holds to all orders for one defect in an endless crystal (after Mingo and others, 2010). It's averaged over the defect's orientations, multiplied by the concentration, and added to the phonon's other rates. A rate that is given for a frequency is a weighted mean over the phonons within about 12% of it, each scaled to it as the fourth power (or within about 20% and as the square, for the pure crystal's). So near a sharp resonance it can be far from the rate at that very frequency. Mass and bonds interfere, so their separate parts don't add up to the whole. A resonance here is a frequency at which one scattering channel's phase shift rises through an odd multiple of π/2, where that channel scatters as strongly as it can. It may be sharp or very broad, and is counted only if the shift goes on by at least 0.1π before it falls back. The shifts are found with the crystal's spectrum smoothed over about 0.2% of its highest frequency, so a resonance that needs a sharper feature of that spectrum, such as a flat band's edge, isn't counted. In 200 tests on coarser grids of frequencies and wavevectors, 96% gave the same result within 3%. In the others the lowest resonance moved by up to 60%, or was found on only one grid.", "The pure crystal was relaxed in each method, at 0 K and with no thermal expansion. HSE06's was relaxed in r²SCAN with the hybrid's change in the forces and stress added, as found in a supercell of 64 atoms.", "Its harmonic force constants come from moving each atom by ±0.02 Å, in r²SCAN in a supercell of 216 atoms. HSE06's and PBEsol's are those, plus the method's own difference from r²SCAN in 64 atoms. Each supercell has one k-point, away from Γ, and a cutoff of 420 eV. The host's Ga has its d shell in the PAW core. The dipoles' long-range part has VASP's Born charges in PBEsol, and the electronic permittivity in r²SCAN from our DFT code. It's multiplied by 1.02 in HSE06 and 0.89 in PBEsol, as fitted to their distant force constants.", "Its third- and fourth-order constants were fitted to the forces in small, randomly shaken supercells, in r²SCAN and in PBEsol. HSE06 has no fit of its own. It takes r²SCAN's, with the third order multiplied by 1.01, the ratio of the two methods' cubic forces in one shaken supercell.", "The conductivity is the lattice's alone, with three-phonon, four-phonon and natural isotope scattering, and is a mean over directions unless one is named. Relaxation times were summed over a mesh of 29,791 wavevectors, except in the three lowest branches, which our own script summed over 6,000 distinct ones that crowd towards Γ. There the three- and four-phonon rates are interpolated, with the three-phonon ones near Γ calculated on meshes two and four times as fine. For longer waves than were calculated, both are taken to fall as the square of the frequency. What the full solution of the Boltzmann equation adds to the relaxation times' result was taken from a mesh of 9,261 wavevectors, and the tunnelling between branches was added."], "known_error": "This method missed our pass mark against measurements at 300 K. For 11 impurities that give few free carriers, r²SCAN's added thermal resistivity is typically off by a factor of 1.6, either way, where the mark was 1.5. The worst three are off by 2.5 to 3, and the conductivity itself typically by 22%. Of 21 pairs of their samples that differ clearly, 15 are in the right order. A twelfth impurity gave no result. It's much worse for dopants that give free carriers. For five in Si, 3C-SiC and GaN, the measured added resistivity is typically four times r²SCAN's, and can be far more, probably because the carriers' own scattering is left out. So these values aren't those of a crystal with that many free carriers. The change in the force constants is cut off beyond the nearest atoms, in every method alike. Against r²SCAN's own forces for a frozen sound wave, on ten dopants, that put the bonds' part of the scattering off by about 10% in the middle of the acoustic band, and by a typical factor of 1.5 (2.7 at worst) at the lowest frequencies tested, either way. Against published calculations of 12 defects, r²SCAN's added resistivity is within 40% for nine. For three shallow dopants it's about two to four times smaller than theirs, which we haven't explained."}, "results": {"r²SCAN": {"mean_conductivity_at_300_K_without_free_carriers_W_per_m_K": {"pure": 103, "1e17 per cm³": 103, "1e18 per cm³": 102, "1e19 per cm³": 99.4, "1e20 per cm³": 80.0, "1e21 per cm³": 39.7}, "defects_per_cm3_that_lower_it_by": {"a tenth": 3.5e+19, "half": 5e+20}, "with_1e20_defects_per_cm3": {"fall_at_300_K_percent": 22, "added_thermal_resistivity_at_300_K_m_K_per_kW": 2.8, "conductivity_at_300_K_with_part_of_the_scattering_W_per_m_K": {"the change of mass alone": 75.0, "the change of the bonds alone": 79.9}, "other_conductivities_W_per_m_K": {"at 200 K": {"pure": 173, "with_defects": 123}, "at 400 K": {"pure": 71.1, "with_defects": 58.8}, "at 600 K": {"pure": 42.1, "with_defects": 37.3}, "with boundaries that limit free paths to 20 nm, at 300 K": {"pure": 8.03, "with_defects": 7.18}, "with boundaries that limit free paths to 100 nm, at 300 K": {"pure": 22.3, "with_defects": 18.4}, "with boundaries that limit free paths to 1000 nm, at 300 K": {"pure": 58.9, "with_defects": 45.9}}, "below_which_half_of_the_heat_is_carried_by_relaxation_times_at_300_K": {"frequency_THz": {"pure": 2.1}, "free_path_nm": {"pure": 770}}, "mean_scattering_rates_of_phonons_at_300_K_per_ns": {"0.5 THz": {"by_the_defects": 0.003, "by_their_mass_alone": 0.0019, "by_their_bonds_alone": 0.0014, "in_the_pure_crystal": 0.77}, "1 THz": {"by_the_defects": 0.039, "by_their_mass_alone": 0.036, "by_their_bonds_alone": 0.022, "in_the_pure_crystal": 5.0}, "1.5 THz": {"by_the_defects": 0.18, "by_their_mass_alone": 0.26, "by_their_bonds_alone": 0.18, "in_the_pure_crystal": 3.6}, "2 THz": {"by_the_defects": 1.0, "by_their_mass_alone": 1.6, "by_their_bonds_alone": 1.3, "in_the_pure_crystal": 3.9}, "3 THz": {"by_the_defects": 12, "by_their_mass_alone": 18, "by_their_bonds_alone": 17, "in_the_pure_crystal": 28}, "4 THz": {"by_the_defects": 24, "by_their_mass_alone": 9.8, "by_their_bonds_alone": 22, "in_the_pure_crystal": 160}}}, "lowest_resonance": "none up to 4.2 THz, below which over 90% of the pure crystal's heat is carried", "the_guest's_neighbours": [{"to": "4 P", "distance_Å": 2.27, "stretching_constant_eV_per_Å2": 10.0}], "Ga's_neighbours_in_the_pure_crystal": [{"to": "4 P", "distance_Å": 2.37, "stretching_constant_eV_per_Å2": 6.4}], "principal_stiffnesses_against_moving_that_atom_alone_eV_per_Å2": {"Ru": [19.0, 19.0, 19.0], "Ga in the pure crystal": [10.9, 10.9, 10.9]}}, "HSE06": {"mean_conductivity_at_300_K_without_free_carriers_W_per_m_K": {"pure": 113, "1e17 per cm³": 113, "1e18 per cm³": 113, "1e19 per cm³": 109, "1e20 per cm³": 86.2, "1e21 per cm³": 41.9}, "defects_per_cm3_that_lower_it_by": {"a tenth": 3.2e+19, "half": 4.5e+20}, "with_1e20_defects_per_cm3": {"fall_at_300_K_percent": 24, "added_thermal_resistivity_at_300_K_m_K_per_kW": 2.8, "conductivity_at_300_K_with_part_of_the_scattering_W_per_m_K": {"the change of mass alone": 81.1, "the change of the bonds alone": 87.1}, "other_conductivities_W_per_m_K": {"at 200 K": {"pure": 189, "with_defects": 131}, "at 400 K": {"pure": 78.3, "with_defects": 63.6}, "at 600 K": {"pure": 46.7, "with_defects": 40.8}, "with boundaries that limit free paths to 20 nm, at 300 K": {"pure": 8.41, "with_defects": 7.46}, "with boundaries that limit free paths to 100 nm, at 300 K": {"pure": 23.6, "with_defects": 19.2}, "with boundaries that limit free paths to 1000 nm, at 300 K": {"pure": 63.2, "with_defects": 48.4}}, "below_which_half_of_the_heat_is_carried_by_relaxation_times_at_300_K": {"frequency_THz": {"pure": 2.1}, "free_path_nm": {"pure": 840}}, "mean_scattering_rates_of_phonons_at_300_K_per_ns": {"0.5 THz": {"by_the_defects": 0.0026, "by_their_mass_alone": 0.0018, "by_their_bonds_alone": 0.0011, "in_the_pure_crystal": 0.75}, "1 THz": {"by_the_defects": 0.035, "by_their_mass_alone": 0.035, "by_their_bonds_alone": 0.018, "in_the_pure_crystal": 4.4}, "1.5 THz": {"by_the_defects": 0.17, "by_their_mass_alone": 0.25, "by_their_bonds_alone": 0.15, "in_the_pure_crystal": 3.4}, "2 THz": {"by_the_defects": 0.94, "by_their_mass_alone": 1.5, "by_their_bonds_alone": 1.2, "in_the_pure_crystal": 3.5}, "3 THz": {"by_the_defects": 13, "by_their_mass_alone": 19, "by_their_bonds_alone": 15, "in_the_pure_crystal": 24}, "4 THz": {"by_the_defects": 22, "by_their_mass_alone": 9.8, "by_their_bonds_alone": 20, "in_the_pure_crystal": 120}}}, "lowest_resonance": "none up to 4.2 THz, below which over 90% of the pure crystal's heat is carried", "the_guest's_neighbours": [{"to": "4 P", "distance_Å": 2.27, "stretching_constant_eV_per_Å2": 10.0}], "Ga's_neighbours_in_the_pure_crystal": [{"to": "4 P", "distance_Å": 2.37, "stretching_constant_eV_per_Å2": 6.7}], "principal_stiffnesses_against_moving_that_atom_alone_eV_per_Å2": {"Ru": [19.0, 19.0, 19.0], "Ga in the pure crystal": [11.3, 11.3, 11.3]}}, "PBEsol": {"mean_conductivity_at_300_K_without_free_carriers_W_per_m_K": {"pure": 98.3, "1e17 per cm³": 98.3, "1e18 per cm³": 97.8, "1e19 per cm³": 94.0, "1e20 per cm³": 71.6, "1e21 per cm³": 34.5}, "defects_per_cm3_that_lower_it_by": {"a tenth": 2.5e+19, "half": 3.7e+20}, "with_1e20_defects_per_cm3": {"fall_at_300_K_percent": 27, "added_thermal_resistivity_at_300_K_m_K_per_kW": 3.8, "conductivity_at_300_K_with_part_of_the_scattering_W_per_m_K": {"the change of mass alone": 71.4, "the change of the bonds alone": 71.3}, "other_conductivities_W_per_m_K": {"at 200 K": {"pure": 168, "with_defects": 109}, "at 400 K": {"pure": 66.4, "with_defects": 52.4}, "at 600 K": {"pure": 38.3, "with_defects": 33.1}, "with boundaries that limit free paths to 20 nm, at 300 K": {"pure": 8.13, "with_defects": 7.08}, "with boundaries that limit free paths to 100 nm, at 300 K": {"pure": 22.0, "with_defects": 17.4}, "with boundaries that limit free paths to 1000 nm, at 300 K": {"pure": 56.3, "with_defects": 41.0}}, "below_which_half_of_the_heat_is_carried_by_relaxation_times_at_300_K": {"frequency_THz": {"pure": 2.0}, "free_path_nm": {"pure": 760}}, "mean_scattering_rates_of_phonons_at_300_K_per_ns": {"0.5 THz": {"by_the_defects": 0.0046, "by_their_mass_alone": 0.0023, "by_their_bonds_alone": 0.0028, "in_the_pure_crystal": 0.88}, "1 THz": {"by_the_defects": 0.062, "by_their_mass_alone": 0.046, "by_their_bonds_alone": 0.047, "in_the_pure_crystal": 3.4}, "1.5 THz": {"by_the_defects": 0.36, "by_their_mass_alone": 0.36, "by_their_bonds_alone": 0.43, "in_the_pure_crystal": 3.5}, "2 THz": {"by_the_defects": 2.7, "by_their_mass_alone": 2.9, "by_their_bonds_alone": 3.5, "in_the_pure_crystal": 5.6}, "3 THz": {"by_the_defects": 21, "by_their_mass_alone": 14, "by_their_bonds_alone": 30, "in_the_pure_crystal": 32}, "4 THz": {"by_the_defects": 33, "by_their_mass_alone": 9.8, "by_their_bonds_alone": 28, "in_the_pure_crystal": 110}}}, "lowest_resonance": "none up to 4 THz, below which over 90% of the pure crystal's heat is carried", "the_guest's_neighbours": [{"to": "4 P", "distance_Å": 2.26, "stretching_constant_eV_per_Å2": 10.3}], "Ga's_neighbours_in_the_pure_crystal": [{"to": "4 P", "distance_Å": 2.37, "stretching_constant_eV_per_Å2": 6.5}], "principal_stiffnesses_against_moving_that_atom_alone_eV_per_Å2": {"Ru": [19.2, 19.2, 19.2], "Ga in the pure crystal": [10.6, 10.6, 10.6]}}}, "agreement": "At 300 K, 1e20 of these defects per cm³ lower the mean conductivity by 22% in r²SCAN, 24% in HSE06 and 27% in PBEsol. So the methods roughly agree on the added resistivity, whose largest value is 1.38 times the smallest. Beside that of the Ga that it replaces, the guest's mean stiffness is 73% higher in r²SCAN, 69% higher in HSE06 and 81% higher in PBEsol. In every method the changes of mass and of the bonds scatter about equally. None of them has a resonance in the range that was searched.", "structure": {"host": {"cell_in_Å": {"r²SCAN": {"a": 5.467}, "HSE06": {"a": 5.463}, "PBEsol": {"a": 5.474}}, "sites_in_r²SCAN": [["Ga", "4a", 0.0, 0.0, 0.0], ["P", "4c", 0.25, 0.25, 0.25]], "starting_structure": "a measured one from the Crystallography Open Database"}, "the_guest's_place_in_r²SCAN_as_fractions_of_the_cell": [0.0, 0.0, 0.0], "nearby_atoms_in_r²SCAN_in_Å_from_the_guest_with_x_along_a_and_y_in_the_plane_of_a_and_b": [["Ru", 0.0, 0.0, 0.0], ["P", 1.31, 1.31, 1.31], ["P", -1.31, -1.31, 1.31], ["P", -1.31, 1.31, -1.31], ["P", 1.31, -1.31, -1.31], ["Ga", 2.73, 2.73, -0.02], ["Ga", -2.73, -2.73, -0.02], ["Ga", -2.73, -0.02, -2.73], ["Ga", 0.02, 2.73, -2.73], ["Ga", 2.73, -0.02, 2.73], ["Ga", 0.02, -2.73, 2.73], ["Ga", 2.73, -2.73, 0.02], ["Ga", -0.02, -2.73, -2.73], ["Ga", 2.73, 0.02, -2.73], ["Ga", -2.73, 2.73, 0.02], ["Ga", -2.73, 0.02, 2.73], ["Ga", -0.02, 2.73, 2.73]]}, "notes": {"on all the methods": ["These values are for this defect alone, spread at random, with no clusters or precipitates. The higher concentrations may be far more than the crystal can dissolve.", "A charged defect comes with free carriers or with other defects that balance its charge, and their own scattering is left out, as is any heat that carriers conduct. For a shallow dopant, the free carriers can scatter more than the dopant does.", "The charge's pull on the ions is included only within the supercell. In 16 tests in r²SCAN, carrying it on to 11 Å by Coulomb's law typically raised the added resistivity by about 10% (from −4 to +21%), so it's probably a little low here, unless other charges screen that pull. The rates at the lowest frequencies typically rose by half, and at most nearly threefold, while some others fell. In 56 more tests it moved the lowest resonance by over 10% in about a tenth, and at most by a factor of two.", "Spin–orbit coupling is left out.", "In r²SCAN, the added resistivity at 1e20 per cm³ changes by under 0.1% without the finest mesh of wavevectors, by relaxation times, and by 7.3% if the second neighbours' own force constants come from the strain alone.", "In the small supercell, one k-point leaves a force of up to 0.15 eV/Å in r²SCAN on the structure that was relaxed with several. So the defect feels its periodic images strongly there, and the other methods' differences from r²SCAN are less sure.", "The pure crystal's own force constants and scattering rates were calculated once beforehand, in 113 core-hours, which the runs below leave out.", "VASP prints its BRMIX warning once in a charged cell's first, rough run, since that starts from neutral atoms' density. That one is harmless."], "on r²SCAN": ["Left free, it lost some of the symmetry of r²SCAN's structure in the small supercell, but gained only 1 meV by that. The single k-point lacks that symmetry too and is the likely cause, so it was relaxed again with the symmetry held, and that is the structure used."]}, "run_times": ["r²SCAN relaxation in VASP, 3 runs (64 to 216 atoms): 262 to 909 s each on 32 vCPUs (AMD EPYC, Intel Xeon).", "r²SCAN relaxation in VASP (64 atoms): 80 s on 16 vCPUs (AMD EPYC).", "r²SCAN force constants in VASP (64 atoms): 487 s on 16 vCPUs (AMD EPYC).", "the change in the force constants, and the supercell's stability, 4 runs: 2 s each on 4 vCPUs (AMD EPYC, Intel Xeon).", "r²SCAN force constants in VASP, 2 runs (216 atoms): 1,021 to 1,167 s each on 32 vCPUs (Intel Xeon).", "the change in the force constants, matched between the supercells, 3 runs: 1 s each on 4 vCPUs (Intel Xeon).", "the T-matrix, and the Boltzmann equation in phono3py, 3 runs: 291 to 376 s each on 16 vCPUs (AMD EPYC, Intel Xeon).", "the scattering's phase shifts, for any resonances, 3 runs: 82 to 108 s each on 16 vCPUs (AMD EPYC, Intel Xeon).", "HSE06 relaxation in VASP (64 atoms): 223 s on 16 vCPUs (Intel Xeon).", "HSE06 force constants in VASP (64 atoms): 1,219 s on 16 vCPUs (AMD EPYC).", "PBEsol relaxation in VASP (64 atoms): 64 s on 16 vCPUs (AMD EPYC).", "PBEsol force constants in VASP (64 atoms): 148 s on 16 vCPUs (AMD EPYC)."]}